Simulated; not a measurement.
{"formula": "Mo2N", "space_group": "I4_1/amd", "property": "dilute substitutional solute", "of": {"solute": "As"}, "method": {"name": "r²SCAN supercell, relaxed in a fixed cell and corrected for its strain", "program": "dft", "known_error": "In pure non-magnetic metals, plain r²SCAN missed 22 measured heats of solution by 0.13 eV on average and up to 0.5, 32 changes of volume by 0.6 Å³ and up to 3.8, with transition metals' the worst, and 18 bindings with a vacancy by 0.07 eV and up to 0.2, and all three heats at saturation were 0.3 to 0.7 eV too high; no compound was checked."}, "notes": ["One atom of As took the place of one of Mo or N in a supercell of 72 atoms that repeats every 9.9 Å, and the atoms were relaxed in the fixed cell. Each of two unlike sites was calculated.", "No site between the atoms was calculated. Each relaxation kept its starting symmetry, so a lower form with less would have been missed. Zero-point motion and the entropy of vibrations are left out.", "The remaining notes are on the crystal's structure and ground state.", "A real form can lie above another if it is made at high pressure or temperature. DFT can also misrank two forms, as r²SCAN puts rutile above anatase, and hcp Co above bcc."], "caution": "The crystal's structure or ground state is in some doubt; see the notes after the results.", "structure": {"origin_choice": 2, "cell": {"a": 4.256, "c": 7.922}, "sites": [["Mo", "8e", 0, 0.25, 0.1386], ["N", "4a", 0, 0.75, 0.125]], "relaxed_in": "r²SCAN", "starting_structure": "a measured one from the Crystallography Open Database"}, "values": {"replaces": "Mo", "heat_of_solution_from_its_element_eV": 1.68, "chemical_potential_of_the_replaced_atom_for_that_heat_from_its_element_eV": 0.0, "heat_of_solution_at_saturation_eV": 2.39, "change_of_volume_Å3_per_solute_atom": 6.6}, "ground_state": {"method": "r²SCAN", "program": "dft", "energy_above_hull_meV_per_atom": 44, "magnetic_order": "none"}, "notes_on_the_results": {"notes": ["Its heat of solution on Mo is 1.68 eV, counted from black As (space group Cmce, not its usual form). That is for the growth of the host that favours the solute most, with a chemical potential, counted from the element at 0 K, of 0.00 eV for Mo, in equilibrium with solid Mo₅N₆ (structure by analogy). It would be 3.35 eV on N, in the growth that favours each. At saturation the heat on Mo is 2.39 eV, with chemical potentials, counted from the elements at 0 K, of −0.71 eV for As and 0.00 eV for Mo, in equilibrium with solid Mo₅N₆ (structure by analogy) and solid Mo₅As₄ from the Materials Project. The higher that is, the less dissolves. The host lies 44 meV per atom above its competing phases, which set the chemical potentials. Its own atoms' are on average that much higher, and one element's may be several times that, which would shift the heats.", "Relaxing moves the nearest atoms: 3 N by between 0.15 Å inwards and 0.18 Å outwards. By the cell's stress and the host's bulk modulus, each atom of As would swell the crystal by 6.6 Å³, or 55% of a mean atom's volume. For the fixed cell's strain, 0.03 eV has been taken off its energy there. No moment was put on the solute.", "The remaining notes are on the crystal's structure and ground state.", "Another structure of this formula, one built by analogy with a form of Tc₂N, in space group P6_3/mmc, lies 25 meV per atom below the crystal."]}, "run_times": {"this_property": ["Choice of a supercell: 2 s on 16 vCPUs (Intel Xeon).", "r²SCAN single point, 9 runs: from 18 s (6 atoms, 2,160 k-points) to 6.1 min (72 atoms, 180 k-points) on 16 vCPUs (AMD EPYC), summing to 27 min.", "r²SCAN relaxation in a fixed cell, 4 runs (72 atoms, 3×3×3 k-mesh): from 2.4 min (7 steps) to 3.2 min (12 steps) on 16 vCPUs (AMD EPYC), summing to 11 min.", "Together these used 10 vCPU-hours.", "Its runs, timed or not, include those on the perfect crystal, but not any shared ones behind its elements' energies and its competing phases."]}}